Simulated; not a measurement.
{"material": "amorphous SiO₂/largely crystalline HfO₂ with an oxide layer of 75% Pa and 25% V", "family": "dipole layers between amorphous silica and largely crystalline hafnia", "design": {"dopant": "V", "codopant": "Pa", "share": 75}, "added_cations_1e14_per_cm2": {"Pa": 5.44, "V": 1.81}, "method": "Learned potentials made this structure. NEP89 quenched the two films, and PET-MAD relaxed them, and then, with every mass set to 25 u, melted the middle of the stack at 5000 K, held it at 3200 K for 4.5 ps, cooled it to 1400 K in 9 ps and then to 100 K, and relaxed it. r²SCAN at 500 eV (PAW, Γ point, dipole correction) then relaxed it for up to 12 steps, towards 0.12 eV/Å. Atoms tagged 0 stayed where the potentials put them, and those tagged 2 moved as one body. The undoped stacks' and crystalline oxides' values were calculated beforehand in the DFT code, with the same PAW files. A threshold shift is the vacuum step of a blank, which is the same stack with a layer of HfO₂, less this stack's.", "check_against_measurements": "This method missed its check: for six elements, differences between mean shifts were 0.32 V off, where 0.25 was allowed and predicting no change gives 0.44. That supports a large change's direction, and not its size. The other quantities are unchecked. No measured shift was compared for Pa. No measured shift was compared for V.", "limits": "There is no silicon channel, gate metal or fixed charge, and the layer was put at the interface by hand. The potentials have no explicit long-range electrostatics. PET-MAD's energies favour large dipoles more than r²SCAN's do, so it probably exaggerates differences between layers. The slab's free faces can set its gap. The melt's height is fixed by an assumed volume for each oxide, which the added thickness mostly repeats.", "note": "This is one small glass. Its step scatters from glass to glass by 0.6 to 1.2 V, depending on the layer, so only the mean of many is a prediction. A state's shares are as the DFT code divides it among the atoms, and another division would give other shares.", "zero_of_the_shifts": "The blank only adds HfO₂ to HfO₂, which should shift nothing, yet its vacuum step lies 0.26 ± 0.05 V from that of the stack with no layer, for an unknown cause. So the zero of these shifts is unsure by about that much, and those from the blank were mostly more negative than the measured ones.", "threshold_shift_of_all_cells_V": {"mean": -0.267, "standard_error": 0.06, "cells": 127, "mean_from_the_stack_with_no_layer": -0.001}, "r2SCAN": {"vacuum_step_hafnia_less_silica_eV": -0.653, "slab_gap_eV": 1.554, "highest_filled_state_shares": {"O": 0.94, "Si": 0.0, "Hf": 0.05, "V": 0.0, "Pa": 0.01}, "lowest_empty_state_shares": {"O": 0.23, "Si": 0.02, "Hf": 0.0, "V": 0.72, "Pa": 0.03}, "threshold_shift_V": -0.871, "largest_force_left_eV_per_angstrom": 0.069, "dopants": {"Pa": {"effective_coordination_number": 5.06, "oxygen_bond_angstrom": 2.153, "share_of_its_oxygens_on_Si": 0.31, "share_of_its_oxygens_on_Hf": 0.55}, "V": {"effective_coordination_number": 4.07, "oxygen_bond_angstrom": 1.739, "share_of_its_oxygens_on_Si": 0.44, "share_of_its_oxygens_on_Hf": 0.33}}, "Si_O_Si_bridges": 41, "oxygens_on_one_Si": 14, "O_O_bonds": 0}, "structure_from_the_learned_potentials": {"cell_angstrom": [10.5, 10.5, 30.0], "elements": "O Si Si O O O Si O O O O Si O Si Si O Si Si O O O Si Si O O O O O O O O O Si O O O Si Si O O O Si O O O O Si O Si O Si O O O O Si O O Si Si O O Si Si O O Si O Si O O O Hf O O Hf O O Hf O O O Hf Hf Hf O O Hf O O Hf O O Hf O O O Hf O O O O O O Hf Hf O O O O O O O O O O O Hf Hf O O O O O O Hf Hf O O Hf O O Hf Hf Hf O O O O Hf O Hf Hf Hf O O O O O V O O O O O O O Pa O O V Pa O O Pa O O O Pa O Pa Pa", "tags": "1101111001111010111110111011011110010100000000110000011001111100100100001221221122211221221112221111111221112112122212211121221222112222211112211111111111111111111111111111", "positions_angstrom": [[1.65, 2.608, 9.588], [1.708, 8.002, 9.624], [0.545, 3.571, 8.985], [8.813, 9.859, 15.014], [10.16, 4.262, 10.184], [7.077, 2.387, 12.467], [2.045, 1.248, 10.337], [4.433, 6.752, 5.398], [5.133, 9.379, 5.894], [9.039, 9.26, 10.521], [4.862, 5.484, 9.637], [8.662, 4.862, 10.593], [7.711, 10.476, 12.54], [8.955, 9.348, 7.035], [4.211, 8.021, 17.193], [5.259, 4.156, 5.454], [4.248, 7.419, 14.375], [9.011, 10.444, 13.525], [4.531, 7.87, 12.784], [3.5, 0.77, 9.764], [8.436, 4.909, 12.178], [8.358, 6.497, 8.288], [3.987, 8.977, 11.71], [3.699, 10.203, 12.73], [2.159, 1.571, 11.908], [4.256, 7.725, 7.835], [8.723, 6.36, 9.866], [0.606, 3.716, 12.905], [6.817, 6.023, 8.212], [4.265, 8.597, 15.604], [8.253, 7.464, 12.259], [3.74, 6.455, 17.028], [5.042, 0.206, 9.642], [9.848, 2.943, 8.011], [9.446, 10.3, 8.249], [5.062, 9.309, 10.515], [4.066, 5.213, 5.832], [3.225, 1.21, 13.067], [5.896, 3.523, 7.864], [5.955, 1.586, 5.939], [10.474, 4.151, 5.721], [6.244, 3.152, 6.318], [1.408, 8.662, 8.072], [2.59, 8.597, 5.831], [10.284, 9.016, 6.109], [8.441, 7.936, 7.608], [5.953, 2.474, 13.64], [8.775, 1.292, 10.497], [6.064, 0.06, 6.552], [7.864, 3.404, 6.132], [1.165, 8.214, 6.538], [2.559, 4.74, 5.384], [1.379, 4.453, 7.888], [6.17, 1.058, 10.436], [6.099, 1.393, 14.899], [1.242, 4.994, 6.336], [0.971, 6.608, 6.367], [2.494, 6.587, 9.387], [7.431, 1.173, 11.449], [9.658, 0.091, 9.814], [4.521, 2.154, 12.988], [7.31, 4.171, 9.936], [9.262, 3.897, 6.796], [3.867, 6.323, 8.625], [2.648, 8.707, 10.79], [5.434, 0.229, 8.052], [4.122, 8.143, 6.237], [0.761, 0.254, 10.081], [6.134, 4.733, 8.926], [9.126, 5.378, 7.438], [7.634, 10.082, 6.395], [3.843, 5.244, 7.431], [9.019, 4.754, 20.45], [5.45, 7.658, 22.799], [5.449, 10.381, 22.605], [9.092, 0.262, 16.857], [8.95, 7.657, 22.797], [7.202, 5.171, 24.56], [0.294, 2.268, 19.347], [7.058, 0.278, 17.309], [8.952, 10.381, 22.606], [0.199, 2.73, 24.61], [8.95, 3.878, 24.187], [9.256, 9.954, 20.415], [5.578, 5.048, 20.476], [3.699, 5.172, 24.56], [8.948, 2.407, 22.797], [1.932, 4.958, 17.142], [3.699, 7.98, 24.612], [7.2, 2.73, 24.616], [5.313, 5.057, 16.779], [1.99, 0.99, 18.51], [4.668, 3.357, 20.081], [8.951, 9.127, 24.189], [0.2, 7.98, 24.612], [0.201, 10.422, 24.563], [4.392, 8.861, 20.338], [10.34, 7.343, 18.592], [3.5, 1.084, 20.656], [5.589, 8.269, 17.978], [7.248, 4.071, 20.844], [0.437, 7.546, 10.484], [1.78, 4.426, 15.122], [0.199, 5.172, 24.56], [1.951, 3.877, 24.187], [8.798, 4.02, 17.168], [3.696, 3.8, 17.192], [10.157, 8.853, 17.121], [7.2, 10.42, 24.563], [3.652, 5.996, 20.946], [0.224, 0.984, 20.942], [8.952, 5.131, 22.603], [0.663, 8.871, 19.925], [1.951, 10.38, 22.606], [5.451, 5.132, 22.604], [5.451, 2.407, 22.8], [6.89, 6.774, 20.894], [5.451, 3.878, 24.187], [7.2, 6.543, 23.087], [10.079, 9.317, 12.92], [2.057, 3.583, 19.156], [0.116, 6.3, 20.914], [1.951, 2.406, 22.798], [5.41, 6.382, 14.87], [3.7, 2.731, 24.613], [3.7, 1.291, 23.088], [3.655, 2.383, 18.832], [7.201, 7.979, 24.614], [1.949, 5.131, 22.604], [1.95, 9.127, 24.188], [8.999, 3.156, 19.028], [1.607, 6.2, 18.81], [0.199, 6.542, 23.086], [5.451, 9.128, 24.189], [0.199, 1.292, 23.087], [1.95, 7.658, 22.796], [3.7, 10.421, 24.564], [9.161, 5.677, 18.592], [5.794, 5.541, 18.558], [1.823, 5.164, 20.524], [0.372, 3.626, 17.208], [7.199, 1.292, 23.089], [3.7, 6.543, 23.086], [6.469, 8.425, 19.812], [0.234, 3.711, 20.802], [3.454, 4.69, 12.325], [0.495, 0.949, 16.261], [7.265, 10.102, 20.513], [9.319, 4.399, 15.031], [9.618, 8.076, 11.683], [9.564, 0.575, 18.782], [2.986, 8.938, 17.847], [4.41, 1.06, 17.262], [2.735, 6.859, 14.311], [8.558, 7.157, 14.971], [6.116, 3.918, 14.3], [0.192, 6.796, 13.114], [1.87, 5.434, 12.851], [6.268, 2.986, 17.269], [9.725, 1.375, 13.59], [6.039, 1.444, 16.658], [2.373, 0.05, 16.398], [1.637, 9.223, 15.045], [7.314, 5.176, 16.335], [2.602, 9.759, 20.274], [8.629, 8.298, 19.375], [8.733, 2.171, 16.328], [2.508, 1.386, 14.518], [10.498, 7.889, 15.091], [0.504, 6.471, 16.616], [7.627, 5.508, 14.137], [0.334, 2.824, 14.725]]}, "structure_after_r2SCAN": {"cell_angstrom": [10.5, 10.5, 30.0], "elements": "O Si Si O O O Si O O O O Si O Si Si O Si Si O O O Si Si O O O O O O O O O Si O O O Si Si O O O Si O O O O Si O Si O Si O O O O Si O O Si Si O O Si Si O O Si O Si O O O Hf O O Hf O O Hf O O O Hf Hf Hf O O Hf O O Hf O O Hf O O O Hf O O O O O O Hf Hf O O O O O O O O O O O Hf Hf O O O O O O Hf Hf O O Hf O O Hf Hf Hf O O O O Hf O Hf Hf Hf O O O O O V O O O O O O O Pa O O V Pa O O Pa O O O Pa O Pa Pa", "tags": "1101111001111010111110111011011110010100000000110000011001111100100100001221221122211221221112221111111221112112122212211121221222112222211112211111111111111111111111111111", "positions_angstrom": [[1.652, 2.608, 9.554], [1.717, 8.021, 9.608], [0.545, 3.571, 8.985], [8.782, 9.995, 14.819], [10.168, 4.287, 10.151], [7.097, 2.527, 12.312], [2.02, 1.246, 10.296], [4.433, 6.752, 5.398], [5.133, 9.379, 5.894], [9.022, 9.253, 10.466], [4.869, 5.487, 9.63], [8.678, 4.862, 10.545], [7.636, 10.568, 12.397], [8.955, 9.348, 7.035], [4.193, 8.173, 16.95], [5.259, 4.156, 5.454], [4.225, 7.567, 14.186], [8.975, 10.556, 13.319], [4.594, 7.974, 12.629], [3.472, 0.793, 9.71], [8.47, 4.931, 12.118], [8.358, 6.497, 8.288], [4.025, 9.087, 11.604], [3.818, 10.339, 12.614], [2.123, 1.575, 11.859], [4.256, 7.725, 7.835], [8.74, 6.381, 9.866], [0.656, 3.79, 12.67], [6.817, 6.023, 8.212], [4.234, 8.767, 15.369], [8.089, 7.512, 12.183], [3.722, 6.616, 16.73], [5.024, 0.28, 9.601], [9.848, 2.943, 8.011], [9.446, 10.3, 8.249], [5.101, 9.374, 10.418], [4.066, 5.213, 5.832], [3.286, 1.333, 12.942], [5.896, 3.523, 7.864], [5.955, 1.586, 5.939], [10.474, 4.151, 5.721], [6.244, 3.152, 6.318], [1.408, 8.662, 8.072], [2.59, 8.597, 5.831], [10.284, 9.016, 6.109], [8.441, 7.936, 7.608], [5.929, 2.678, 13.427], [8.76, 1.335, 10.399], [6.064, 0.06, 6.552], [7.864, 3.404, 6.132], [1.165, 8.214, 6.538], [2.559, 4.74, 5.384], [1.379, 4.453, 7.888], [6.114, 1.198, 10.356], [6.058, 1.564, 14.651], [1.242, 4.994, 6.336], [0.971, 6.608, 6.367], [2.507, 6.597, 9.408], [7.4, 1.284, 11.324], [9.644, 0.097, 9.798], [4.511, 2.356, 12.737], [7.334, 4.168, 9.902], [9.262, 3.897, 6.796], [3.867, 6.323, 8.625], [2.66, 8.775, 10.743], [5.434, 0.229, 8.052], [4.122, 8.143, 6.237], [0.743, 0.256, 10.061], [6.134, 4.733, 8.926], [9.126, 5.378, 7.438], [7.634, 10.082, 6.395], [3.843, 5.244, 7.431], [9.024, 4.971, 20.12], [5.475, 7.916, 22.424], [5.474, 10.639, 22.231], [9.109, 0.502, 16.58], [8.975, 7.915, 22.423], [7.227, 5.429, 24.185], [0.312, 2.498, 19.02], [7.073, 0.46, 17.044], [8.977, 10.639, 22.231], [0.224, 2.989, 24.235], [8.975, 4.136, 23.812], [9.268, 10.179, 20.086], [5.587, 5.279, 20.117], [3.724, 5.43, 24.186], [8.973, 2.665, 22.423], [1.94, 5.164, 16.792], [3.724, 8.238, 24.238], [7.224, 2.988, 24.241], [5.295, 5.181, 16.441], [1.995, 1.154, 18.213], [4.628, 3.604, 19.772], [8.976, 9.386, 23.814], [0.225, 8.238, 24.237], [0.226, 10.68, 24.188], [4.398, 9.129, 20.012], [10.378, 7.56, 18.331], [3.512, 1.316, 20.322], [5.591, 8.431, 17.678], [7.252, 4.293, 20.478], [0.451, 7.548, 10.457], [1.749, 4.646, 14.785], [0.224, 5.43, 24.186], [1.975, 4.136, 23.812], [8.83, 4.256, 16.891], [3.671, 3.96, 16.834], [10.33, 9.147, 16.849], [7.225, 10.678, 24.188], [3.67, 6.244, 20.566], [0.28, 1.196, 20.587], [8.976, 5.389, 22.228], [0.668, 9.091, 19.644], [1.976, 10.638, 22.231], [5.475, 5.39, 22.23], [5.475, 2.665, 22.425], [6.906, 7.016, 20.52], [5.475, 4.136, 23.812], [7.224, 6.801, 22.712], [9.999, 9.367, 12.768], [2.072, 3.774, 18.818], [0.134, 6.534, 20.52], [1.975, 2.664, 22.423], [5.399, 6.541, 14.671], [3.725, 2.989, 24.238], [3.724, 1.549, 22.714], [3.674, 2.587, 18.524], [7.225, 8.238, 24.24], [1.974, 5.39, 22.229], [1.975, 9.386, 23.813], [9.006, 3.368, 18.708], [1.635, 6.388, 18.464], [0.224, 6.8, 22.711], [5.476, 9.386, 23.814], [0.223, 1.55, 22.713], [1.974, 7.916, 22.421], [3.725, 10.68, 24.189], [9.178, 5.892, 18.261], [5.782, 5.708, 18.194], [1.862, 5.368, 20.165], [0.388, 3.826, 16.879], [7.224, 1.55, 22.714], [3.724, 6.801, 22.712], [6.455, 8.686, 19.499], [0.251, 3.932, 20.462], [3.448, 4.922, 12.098], [0.508, 1.177, 15.962], [7.284, 10.353, 20.168], [9.314, 4.604, 14.76], [9.531, 8.013, 11.613], [9.556, 0.83, 18.48], [2.97, 9.079, 17.611], [4.39, 1.176, 17.007], [2.703, 7.03, 14.056], [8.543, 7.335, 14.885], [6.079, 4.126, 14.082], [0.034, 6.915, 12.935], [1.831, 5.595, 12.615], [6.227, 3.123, 16.996], [9.729, 1.465, 13.334], [5.999, 1.581, 16.404], [2.326, 0.177, 16.172], [1.635, 9.415, 14.756], [7.309, 5.319, 16.059], [2.586, 10.007, 19.981], [8.646, 8.541, 19.008], [8.787, 2.386, 16.002], [2.635, 1.545, 14.411], [10.464, 8.116, 14.869], [0.496, 6.698, 16.332], [7.628, 5.74, 13.944], [0.273, 2.989, 14.479]]}, "run_times": ["melt and quench of 2 cells with the learned potential PET-MAD, 64 runs (172 atoms): 1,989 to 6,439 s each on 4 vCPUs (AMD EPYC, Intel Xeon).", "r²SCAN relaxation, 128 runs (172 atoms): 423 to 2,079 s each on 16 vCPUs (AMD EPYC, Intel Xeon).", "HSE06 single point, 4 runs (172 atoms): 623 to 1,666 s each on 16 vCPUs (AMD EPYC, Intel Xeon)."]}